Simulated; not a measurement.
{"formula": "Zr3TiRh2", "space_group": "P4mm", "property": "orbital make-up of the electronic states", "method": {"name": "r²SCAN, with Löwdin's projections of the states", "program": "our DFT code", "known_error": "In our tests on 61 crystals, our DFT code and VASP agreed within 0.05 eV on a centre and 1 point on a share nine times in ten, but another choice of orbitals often changes a share by 10 to 60% of itself, and typically moves a centre by 0.1 eV, or by 0.3 for an early metal's d and 0.7 for a metal's p."}, "notes": ["Our DFT code projects the states on free atoms' orbitals, made orthogonal by Löwdin's method, and our own script averages over energy, so counts and shares are approximate.", "A shell's centre is the mean energy of the middle 80% of its filled states, over all its element's atoms, and its marks are the means around their 10% and 90% points. Its count includes its share of the bonds, so a formally empty shell has one too.", "Energies are from the Fermi level, and states are counted down to −12 eV, or −17 for Zr 4d and Ti 3d. A shell may have gaps between its marks, so its centre is a mean and needn't be a level. Weight in a distant band can pull a mark far out, and the centre too.", "Densities of states are of both spins, and are converged to about 5%, except beside narrow peaks and in dips. Those at the Fermi level are averaged over about 0.1 eV, so beside a steep edge they take in its tail.", "The rest of the states lies in shells that aren't named, such as most elements' outer s, or in no orbital, as between the atoms. Most metals' empty p shells aren't projected on, so their neighbours' counts and shares take in part of that weight."], "structure": {"cell": {"a": 3.239, "c": 10.453}, "sites": [["Zr", "1a", 0, 0, 0], ["Zr", "1a", 0, 0, 0.3192], ["Zr", "1b", 0.5, 0.5, 0.5181], ["Ti", "1b", 0.5, 0.5, 0.8211], ["Rh", "1a", 0, 0, 0.6808], ["Rh", "1b", 0.5, 0.5, 0.159]], "relaxed_in": "r²SCAN", "starting_structure": "a calculated one from the Open Quantum Materials Database"}, "values": {"filled_shells": {"Zr 4d": {"electrons_per_atom": 3.1, "centre_eV": -1.9, "lower_mark_eV": -4.0, "upper_mark_eV": -0.4}, "Ti 3d": {"electrons_per_atom": 2.8, "centre_eV": -1.59, "lower_mark_eV": -3.8, "upper_mark_eV": -0.3}, "Rh 4d": {"electrons_per_atom": 8.3, "centre_eV": -3.13, "lower_mark_eV": -4.1, "upper_mark_eV": -1.5}}, "states_at_the_fermi_level_per_eV_per_atom": 0.69, "mean_states_per_eV_per_atom_in_ranges_from_the_fermi_level": {"−1.5 to 0 eV": 0.97, "−0.3 to 0 eV": 0.72, "0 to 0.3 eV": 0.72, "0 to 1.5 eV": 1.06}, "shares_at_the_fermi_level_percent": {"Zr 4d": 40, "Rh 4d": 26, "Ti 3d": 18, "the rest": 16}, "states_at_the_fermi_level_per_eV_per_atom_of_its_element": {"Zr 4d": 0.55, "Ti 3d": 0.74, "Rh 4d": 0.55}}, "ground_state": {"method": "r²SCAN", "program": "our DFT code", "energy_above_hull_meV_per_atom": 51, "magnetic_order": "none"}, "notes_on_the_results": {"notes": ["Within 1.5 eV of the Fermi level the density of states, per eV and atom and averaged over about 0.1 eV, is highest (2.07) at −0.75 eV. It stays above half of that from −0.88 to −0.53 eV. Within 1.5 eV of the Fermi level it is lowest (0.56) at the lower end of that range."]}, "run_times": {"this_property": ["Our DFT code, r²SCAN single point with density of states (6 atoms, 484 k-points, 2,800-point k-mesh for the density of states): 47 s on 4 vCPUs (AMD EPYC)."]}}